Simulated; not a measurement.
{"formula": "CsNbB2O6", "space_group": "Pmn2_1", "property": "relaxed structure and ground state", "method": {"name": "BLYP", "program": "dft", "in_general": "The crystal is relaxed with density functional theory in a plane-wave PAW code, using BLYP, a GGA functional, with spin. DFT starts from a learned potential's guess (PET-MAD or PET-OMat) where that lies near the starting structure, and from the starting structure too where the guess goes far. A few collinear magnetic orders are tried wherever a moment survives, and the relaxation keeps the starting symmetry unless such an order lowers it. All this is at 0 K, for perfectly ordered crystals, without zero-point energy, spin–orbit coupling, a Hubbard U or long-range dispersion forces."}, "values": {"volume_Å3_per_atom": 15.85, "density_g_per_cm3": 3.6, "formation_energy_eV_per_atom": -2.667, "band_gap_eV": 3.55, "least_direct_gap_eV": 3.69, "magnetic_order": "none"}, "structure": {"cell": {"a": 7.662, "b": 4.156, "c": 9.952}, "sites": [["Cs", "2a", 0, 0.0197, 0], ["Nb", "2a", 0, 0.4057, 0.3914], ["B", "4b", 0.1634, 0.5053, 0.6799], ["O", "2a", 0, 0.5189, 0.7453], ["O", "2a", 0, 0.9738, 0.3908], ["O", "4b", 0.1768, 0.4642, 0.5443], ["O", "4b", 0.1911, 0.4633, 0.2583]], "relaxed_in": "BLYP", "starting_structure": "a measured one from the Crystallography Open Database", "before_relaxation": {"space_group": "Pmn2_1", "cell": {"a": 7.527, "b": 3.988, "c": 9.717}, "sites": [["Cs", "2a", 0, 0.073, 0], ["Nb", "2a", 0, 0.3852, 0.3913], ["B", "4b", 0.1633, 0.509, 0.6784], ["O", "2a", 0, 0.535, 0.7453], ["O", "2a", 0, 0.94, 0.3904], ["O", "4b", 0.1782, 0.446, 0.5432], ["O", "4b", 0.1902, 0.437, 0.2677]]}}, "measured": ["Measured at an unlisted temperature: a = 7.527 Å, b = 3.988 Å and c = 9.717 Å (Akella and Keszler, Journal of Solid State Chemistry, 1995; COD 1510644). The relaxed volume is 8.7% larger. In the measured cell, the relaxed fractional coordinates put every atom within 0.22 Å of its measured place."], "notes_on_the_results": {"notes": ["Relaxed CsNbB₂O₆: space group Pmn2_1, 20 atoms in the primitive cell, 15.85 Å³ per atom, 3.60 g/cm³", "Neighbours: Cs has 10 O at 3.22 to 3.75 Å [7 more O at 3.89 to 4.00 Å]. Nb has 6 O (5 at 1.80 to 2.05 and 1 at 2.36 Å) [NbO₆ octahedron, uneven bonds, angles 83 to 97°]. B has 3 O (1 at 1.36, 1 at 1.37 and 1 at 1.41 Å). O1 has 2 B at 1.41 Å (125° apart) and 2 Cs at 3.28 Å. O2 has 2 Nb at 1.80 and 2.36 Å (180° apart). O3 has 1 B at 1.36 Å, 1 Nb at 2.05 Å (B–O–Nb 134°) and 2 Cs at 3.22 and 3.31 Å. O4 has 1 B at 1.37 Å, 1 Nb at 1.99 Å (B–O–Nb 173°) and 2 Cs at 3.49 and 3.75 Å. The shortest Cs–B distance is 3.71 Å.", "DFT ends in this structure both from the starting structure and from a learned potential's guess.", "Formation energy: −2.667 eV per atom, from bcc Cs (space group Im-3m), bcc Nb (space group Im-3m), α-rhombohedral B (space group R-3m) and O₂ molecules.", "Magnetism: no moments survive from a start with parallel spins.", "Band gap (BLYP): 3.55 eV, indirect, from the zone-boundary point k = (0, 0.5, 0) to Γ. The least direct gap is 3.69 eV, at Γ. Here k is in the reciprocal axes of the conventional cell."]}, "run_times": {"this_calculation": ["BLYP single point, 3 runs (20 atoms): from 21 s (36 k-points, spin-polarised) to 28 s (120 k-points) on 4 vCPUs (AMD EPYC), summing to 70 s.", "BLYP relaxation, 2 runs (20 atoms): 31 s (24 k-points, 8 steps) and 43 s (36 k-points, 9 steps) on 4 vCPUs (Intel Xeon).", "BLYP single point with band energies (20 atoms, 36 k-points, bands at 68 k-points): 8 s on 16 vCPUs (AMD EPYC).", "BLYP single point with band energies, 2 runs (20 atoms, 36 k-points): 18 s (bands at 10 k-points) and 31 s (bands at 29 k-points) on 4 vCPUs (Intel Xeon).", "Together these used 15 vCPU-minutes."]}}